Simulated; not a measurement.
{"formula": "NbO2", "space_group": "P2_1/c", "property": "effective masses", "method": {"name": "r²SCAN without spin–orbit coupling or phonons, as the bare bands' conductivity masses, averaged over each edge's carriers at 300 K", "program": "The DFT code and BoltzTraP2 26.3.1"}, "notes": ["A carrier's mass is the harmonic mean over directions.", "The distance to the next band is the least at one k-point, among the states within 0.1 eV of the edge.", "Coordinates of k are in the reciprocal axes of the conventional cell."], "caution": "Some of these results are doubtful; see the notes after them.", "values": {"electron_mass_mₑ": 0.63, "electron_masses_by_direction_mₑ": {"along b": 0.42, "at 25° from a": 0.64, "at 25° from the normal to the ab plane": 1.3}, "electron_density_of_states_mass_mₑ": 1.3, "effective_density_of_conduction_states_at_300_K_per_cm3": 3.9e+19, "conduction_bottom_at": "zone-boundary point k = (0.5, 0.5, −0.5)", "distance_to_the_next_conduction_band_eV": 0.0, "hole_mass_mₑ": 2.3, "hole_masses_by_direction_mₑ": {"at 28° from the normal to the ab plane": 1.1, "at 28° from a": 4.6, "along b": 5.5}, "hole_density_of_states_mass_mₑ": 2.8, "effective_density_of_valence_states_at_300_K_per_cm3": 1.2e+20, "valence_top_at": "zone-boundary point k = (0.5, 0, 0)", "distance_to_the_next_valence_band_eV": 0.25}, "measured": ["Measured on NbO2 (I41/a): electron mass 13 m_e."], "structure": {"cell": {"a": 5.692, "b": 4.845, "c": 5.7, "beta": 116.53}, "sites": [["Nb", "4e", 0.2309, 0.0227, 0.2156], ["O", "4e", 0.1242, 0.7281, 0.404], ["O", "4e", 0.4045, 0.1997, 0.6083]], "relaxed_in": "r²SCAN", "starting_structure": "a calculated one from the Open Quantum Materials Database"}, "ground_state": {"method": "r²SCAN", "program": "dft", "energy_above_hull_meV_per_atom": 0, "magnetic_order": "none"}, "notes_on_the_results": {"notes": ["Two bands meet at the conduction bottom.", "The gap of these bands, 0.41 eV, is well under HSE06's with spin–orbit coupling, 1.16, so their edges may be other states than the real ones, or have other shapes.", "The remaining notes are on the crystal's structure and ground state.", "In r²SCAN, a gap as narrow as this crystal's is often half the real one, or less."], "on_the_method": {"known_error": "These bands' gap is far from HSE06's, which our tests don't cover, and a light band's mass can then be off by a factor of two or more."}}, "run_times": {"this_property": ["r²SCAN single point with band energies, 5 runs (12 atoms, 160 k-points): from 6 s (bands at 320 k-points) to 10 s (bands at 256 k-points) on 16 vCPUs, summing to 43 s.", "BoltzTraP2, band interpolation and Boltzmann transport (12 atoms, 4 bands, 619 irreducible k-points): 7 s on 4 vCPUs (Intel Xeon).", "Together these used 12 vCPU-minutes."]}}